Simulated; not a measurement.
{"formula": "Sr2MnTe3", "space_group": "Pnma", "property": "refractive index and optical absorption", "method": {"name": "r²SCAN+rVV10 by independent particles, moved to HSE06's gap, without excitons, local fields, phonons or spin–orbit coupling", "program": "dft", "known_error": "We have no test on magnets, and in our tests on 54 other crystals with direct gaps over 1.2 eV, it missed the refractive index measured below the gap by 3% on average."}, "notes": ["In a magnet one shift for all transitions is crude, and those within an ion's own shell, which colour many such crystals, are missing. If p, d or f levels of Te form a band edge, spin–orbit coupling mixes them, which can brighten a weak or forbidden transition, though not one that parity forbids, and can shrink the spread between polarisations.", "The onsets share the error of HSE06's gap. In our tests on eight chalcogenides of divalent manganese, HSE06 missed the measured gap by 0.3 eV on average, and was about 1 eV too narrow in the one oxide.", "The remaining notes are on the crystal's structure and ground state.", "Without a U, the gap in r²SCAN+rVV10 of a compound with moments on an open d shell can be several times too narrow.", "With spin–orbit coupling a gap in r²SCAN+rVV10 is usually too narrow, so it needn't be nearer the real one than the gap without.", "r²SCAN+rVV10 can choose the wrong magnetic order, or give one to a crystal that really has none."], "caution": "Some of these results are doubtful; see the notes after them.", "values": {"refractive_index_at_long_wavelengths": 2.53, "electronic_permittivity": 6.39, "refractive_index_at_589_nm": 2.78, "refractive_index_at_589_nm_by_polarisation": {"along a": 2.78, "along b": 2.77, "along c": 2.79}, "birefringence_at_long_wavelengths": 0.013, "birefringence_at_589_nm": 0.017, "abbe_number": null, "onset_of_direct_absorption_at_1_per_μm_eV": 2.56, "onset_above_band_gap_eV": 0.39, "onset_of_direct_absorption_at_10_per_μm_eV": 3.0, "direct_absorption_at_589_nm_per_μm": 0, "efficiency_of_an_ideal_solar_cell_0.5_μm_thick_by_direct_absorption_percent": 10.7}, "structure": {"cell": {"a": 9.435, "b": 4.551, "c": 18.402}, "sites": [["Sr", "4c", 0.0753, 0.25, 0.2139], ["Sr", "4c", 0.2464, 0.25, 0.9619], ["Mn", "4c", 0.128, 0.25, 0.6361], ["Te", "4c", 0.0115, 0.25, 0.4019], ["Te", "4c", 0.191, 0.25, 0.7788], ["Te", "4c", 0.3839, 0.25, 0.5719]], "relaxed_in": "r²SCAN+rVV10", "starting_structure": "a calculated one from the Alexandria database"}, "ground_state": {"method": "r²SCAN+rVV10", "program": "dft", "energy_above_hull_meV_per_atom": 41, "magnetic_order": "antiferromagnetic"}, "notes_on_the_results": {"notes": ["Every transition is moved up by 0.53 eV, which makes the least direct gap 2.16 eV, as in HSE06. That is also its band gap.", "The transition across r²SCAN+rVV10's least direct gap is forbidden or nearly so: its Kane energy 2|p|²/m is under 0.01 eV. The first transition at that point whose mean Kane energy is 1 eV or more lies 1.06 eV higher.", "Direct absorption that is under 1 per μm, but can still matter in a thick piece, begins at the least direct gap of 2.16 eV.", "Some polarisation reaches 1 per μm at 2.47 eV, and at 2.60 eV all of them do, a spread of 0.13 eV. By axis, it is first reached at 2.51 eV along a, 2.59 eV along b and 2.47 eV along c.", "Up to 9 eV, the mean ε₂, smoothed by 0.1 eV, has a peak of 10 at 5.9 eV.", "The mean index rises by 0.2997 from 656 to 486 nm, for an Abbe number of 6.0, which doesn't count, since the crystal absorbs at or near those wavelengths.", "Sunlight (AM1.5G) offers 11.3 mA/cm² above the band gap of 2.16 eV, of which a film 500 nm thick on a mirror, with no reflection at its front, absorbs 6.3. With only the radiative loss of a perfect absorber with that gap, a film's efficiency would be 10.7%.", "The order of its spins splits polarisations that the given structure makes alike, so the spread of the onsets is unsure, and the birefringence may owe something to that order.", "Spin–orbit coupling, which is left out, narrows the band gap by an estimated 0.11 eV, and may move the onsets by as much. The absorption at 589 nm could then be much stronger.", "The remaining notes are on the crystal's structure and ground state.", "The ground state's band edges weren't searched for again with spin–orbit coupling, so its gap with that may be too wide."]}, "run_times": {"this_property": ["HSE06 single point (48 atoms, 4 k-points, spin-polarised): 64 s on 32 vCPUs (AMD EPYC).", "r²SCAN+rVV10 single point with independent-particle optics (48 atoms, 24 k-points, 722 bands, k·p interpolation between the k-points, spin-polarised): 9.4 min on 16 vCPUs (AMD EPYC).", "r²SCAN+rVV10 single point with independent-particle optics (48 atoms, 24 k-points, 1 k-point for the optics, 213 empty bands, spin-polarised): 9.7 min on 16 vCPUs (AMD EPYC).", "Together these used 5.6 vCPU-hours."]}}